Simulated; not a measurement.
{"series": "Films of Ni3Sn (space group Pmmn) with diffuse faces", "what_changes": "the face and the current's direction", "about": "These values are gathered from the members' own records, and the series may have further members that aren't given here. A pair of members is compared in the methods that have both. The methods disagree on it if two put it in opposite orders, each by more than any stated margin, and it's otherwise too close to tell if one is within that margin. Signs are counted likewise. A percentage is null where the mean size is within the margin. Agreement between methods doesn't show that they're right.", "quantities": [{"quantity": "the resistivity at 10 nm and 295 K, in µΩ cm", "methods_and_checks": ["Plane-wave PAW DFT, on perfect crystals, each at its functional's own 0 K lattice. Each film or square line is a flawless single crystal at 295 K, with the bulk's bands, and with walls that are assumed to scatter every electron diffusely. Grain boundaries, liners, surface states and confinement are left out, so the narrowest widths only show that model's limit. It's solved in the relaxation-time approximation, in which each state takes the transport time of the nearest patch of the Fermi surface in the bulk's full Boltzmann solution for scattering by phonons. A mean is over 192 evenly spread orientations, as for long grains in series. This model passed its lab check on elemental metals' films. With diffuse faces the main method differed from 16 measured rises in resistivity of thin single-crystal films, of 6 elemental metals and nearly all from one laboratory, by 39% on average (12 too low), where our limit for passing is 50%, and gave about half of the one magnet's. It differed from 12 less certain values by a factor of 1.5 on average. An earlier study of this model missed a stricter limit on more films. Lines are unchecked. No compound has a firm check. The indices count a conventional cell whose a, b and c are 4.22, 5.28 and 4.50 Å."], "members": [{"member": "(001), with the current along [100]", "r²SCAN": 10.0, "PBEsol": 9.53, "RPBE": 11.1, "r²SCAN with spin–orbit coupling": 10.2}, {"member": "(001), with the current at right angles to [100]", "r²SCAN": 16.6, "PBEsol": 16.1, "RPBE": 18.5, "r²SCAN with spin–orbit coupling": 17.1}, {"member": "(100), with the current along [001]", "r²SCAN": 10.6, "PBEsol": 10.2, "RPBE": 11.9, "r²SCAN with spin–orbit coupling": 10.7}, {"member": "(100), with the current at right angles to [001]", "r²SCAN": 14.4, "PBEsol": 14.0, "RPBE": 16.3, "r²SCAN with spin–orbit coupling": 14.7}, {"member": "(010), with the current along [100]", "r²SCAN": 11.5, "PBEsol": 11.1, "RPBE": 12.7, "r²SCAN with spin–orbit coupling": 11.7}, {"member": "(010), with the current at right angles to [100]", "r²SCAN": 13.7, "PBEsol": 13.4, "RPBE": 15.2, "r²SCAN with spin–orbit coupling": 13.9}, {"member": "(110), with the current along [001]", "r²SCAN": 12.8, "PBEsol": 12.5, "RPBE": 14.2, "r²SCAN with spin–orbit coupling": 13.0}, {"member": "(110), with the current at right angles to [001]", "r²SCAN": 14.3, "PBEsol": 13.8, "RPBE": 15.7, "r²SCAN with spin–orbit coupling": 14.8}, {"member": "(101), with the current along [010]", "r²SCAN": 17.8, "PBEsol": 17.3, "RPBE": 19.7, "r²SCAN with spin–orbit coupling": 18.3}, {"member": "(101), with the current at right angles to [010]", "r²SCAN": 12.7, "PBEsol": 12.4, "RPBE": 14.0, "r²SCAN with spin–orbit coupling": 13.1}, {"member": "(011), with the current along [100]", "r²SCAN": 10.9, "PBEsol": 10.4, "RPBE": 11.9, "r²SCAN with spin–orbit coupling": 11.1}, {"member": "(011), with the current at right angles to [100]", "r²SCAN": 13.2, "PBEsol": 12.8, "RPBE": 14.7, "r²SCAN with spin–orbit coupling": 13.6}, {"member": "(111), with the current along [10-1]", "r²SCAN": 12.0, "PBEsol": 11.6, "RPBE": 13.2, "r²SCAN with spin–orbit coupling": 12.3}, {"member": "(111), with the current at right angles to [10-1]", "r²SCAN": 14.1, "PBEsol": 13.7, "RPBE": 15.7, "r²SCAN with spin–orbit coupling": 14.6}], "agreement": {"margin": 0.1, "all methods": {"on_each_member's_sign": {"agree": 14, "disagree": 0}, "on_each_pair's_order": {"agree": 86, "disagree": 0, "too_close_to_tell": 5}}, "PBEsol against r²SCAN": {"on_each_member's_sign": {"agree": 14, "disagree": 0}, "on_each_pair's_order": {"agree": 88, "disagree": 0, "too_close_to_tell": 3}, "mean_difference": -0.412, "mean_absolute_difference_as_percent_of_the_mean_size": 3.1, "mean_absolute_difference_in_changes_between_members_as_percent_of_their_mean_size": 3.3}, "RPBE against r²SCAN": {"on_each_member's_sign": {"agree": 14, "disagree": 0}, "on_each_pair's_order": {"agree": 87, "disagree": 0, "too_close_to_tell": 4}, "mean_difference": 1.44, "mean_absolute_difference_as_percent_of_the_mean_size": 10.9, "mean_absolute_difference_in_changes_between_members_as_percent_of_their_mean_size": 13.4}, "r²SCAN with spin–orbit coupling against r²SCAN": {"on_each_member's_sign": {"agree": 14, "disagree": 0}, "on_each_pair's_order": {"agree": 88, "disagree": 0, "too_close_to_tell": 3}, "mean_difference": 0.321, "mean_absolute_difference_as_percent_of_the_mean_size": 2.4, "mean_absolute_difference_in_changes_between_members_as_percent_of_their_mean_size": 6.4}}}]}